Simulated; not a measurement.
{"formula": "ZnGeN2", "space_group": "Pna2_1", "property": "point defect", "of": {"defect": "interstitial Ge"}, "method": {"name": "r²SCAN supercell at one k-point, searched from several starting structures in PBEsol, corrected for its size, and set against HSE06's band edges", "program": "VASP 6.6.1, with our DFT code for the band edges and the permittivity, and pydefect 0.10.1 for the correction", "known_error": "This sort of defect wasn't checked systematically, but donors' levels deeper than 0.1 eV were 0.4 eV from measured ones on average, and anion vacancies' 0.6 eV; formation energies were 0.5 eV off for Schottky and Frenkel pairs, nearly all in halides, and a like calculation of neutral oxygen vacancies was 0.8 eV off."}, "notes": ["Charges from +4 to −2 were calculated, in a supercell of 64 atoms whose images lie 9.9 Å apart. There, at one k-point, VASP relaxed 26 defect structures with PBEsol, and then, with r²SCAN, the best at each charge that the defect held. A relaxation stops, often at its first step in the second functional, once it is predicted to gain under 4 meV more in the first or 8 meV in the second, and that gain is counted. One that runs out of steps may have up to 50 meV left. The size correction (after Kumagai and Oba) uses a static permittivity of 9.6 to 10.5 by axis.", "The remaining notes are on the crystal's structure and ground state.", "The gap in r²SCAN is typically 20 to 30% too narrow, by our tests."], "caution": "Some of these results are doubtful; see the notes after them.", "structure": {"cell": {"a": 5.447, "b": 6.425, "c": 5.187}, "sites": [["Zn", "4a", 0.0837, 0.1245, 0], ["Ge", "4a", 0.0766, 0.6254, 0.0009], ["N", "4a", 0.0661, 0.61, 0.3596], ["N", "4a", 0.0979, 0.1403, 0.393]], "relaxed_in": "r²SCAN", "starting_structure": "a measured one from the Crystallography Open Database"}, "values": {"host_band_gap_eV": 3.25, "stable_charges": [4, 2, 1, 0, -1], "further_charges_may_be_stable": true, "transition_levels": [{"charges": "+4/+2", "above_valence_band_eV": 0.86, "below_conduction_band_eV": 2.39}, {"charges": "+2/+1", "above_valence_band_eV": 2.38, "below_conduction_band_eV": 0.87}, {"charges": "+1/0", "above_valence_band_eV": 2.43, "below_conduction_band_eV": 0.82}, {"charges": "0/-1", "above_valence_band_eV": 3.14, "below_conduction_band_eV": 0.11}], "formation_energy_with_fermi_level_at_valence_band_top_eV": {"+4": 1.7, "+3": 2.63, "+2": 3.43, "+1": 5.81, "0": 8.24, "-1": 11.38, "-2": 15.34}, "formation_energy_with_fermi_level_in_mid_gap_eV": 6.68, "growth_for_these_energies": {"chemical_potentials_from_elements_at_0_K_eV": {"Ge": 0.0}, "in_equilibrium_with": ["elemental Ge", "elemental Zn"]}, "unpaired_electrons": {"+4": 0, "+2": 0, "+1": 1, "0": 0, "-1": 1}, "capture_of_a_carrier": {"charge_before": 4, "captures": "electron", "zero_phonon_line_eV": 2.33, "relaxation_energy_eV": 1.07, "mean_phonon_energy_meV": 55, "huang_rhys_factor": 19.6, "classical_barrier_to_nonradiative_capture_eV": 0.37, "emission_peak_if_radiative_eV": 1.26, "emission_width_at_300_K_eV": 0.64}}, "ground_state": {"method": "r²SCAN", "program": "our DFT code", "energy_above_hull_meV_per_atom": 0, "magnetic_order": "none"}, "notes_on_the_results": {"notes": ["Aligned by the mean electrostatic potential, HSE06's valence-band top lies 0.63 eV below r²SCAN's, and its conduction-band bottom 0.28 eV above r²SCAN's, whose gap is 2.34 eV with the supercell's settings. Unless it is said below, a deep level stays put while those edges move, so its depth changes by that edge's shift.", "The level (+4/+2) takes more than one electron at once, but there the charge +3 lies 0.06 eV higher, so near that a negative U isn't shown.", "At a charge of +2, it has 2 N at 1.78 to 2.11 Å, and 2 Zn atoms have moved 0.6 to 0.7 Å away from it. At a charge of +1, with one unpaired electron and 36% of the atoms' spin on one Ge, it has 1 N at 1.84 Å, and one N atom has moved 0.8 Å away from it. At a charge of +4, it has 4 N at 1.81 to 1.98 Å, and one Zn atom has moved 0.9 Å away from it. At a charge of 0, it has 1 N at 1.76 Å, and one N atom has moved 1.6 Å away from it. At a charge of −1, with one unpaired electron and 59% of the atoms' spin on one Ge and one N, it has 1 N at 1.81 Å and 2 Ge at 2.18 to 2.21 Å, and one N atom has moved 1.7 Å away from it.", "At a charge of −2 it or the atoms near it can rearrange, but the best such structure that was found misses being stable by 0.71 eV where it comes nearest: it has 1 N at 1.86 Å and 2 Ge at 2.19 Å, and one N atom has moved 1.7 Å away from it.", "By these energies the crystal can't form from N₂ at 1000 K and 1 bar (−1.03 eV for N), so the growth that needs the least of that gas is taken, whether or not it is the best.", "At a charge of +4 the defect can capture an electron from the conduction-band bottom, which frees 2.33 eV. The atoms then move, by 2.6 amu^½ Å in mass-weighted distance, and give 1.07 eV to phonons, so the emission peaks at 1.26 eV. Of that relaxation, 0.14 eV is the correction for the cell's size, mostly for the ions' polarisation beyond it. The motion and its forces are only those within the cell. By the forces that set off that motion, the phonons' mean energy is 55 meV, and so the Huang–Rhys factor is 20. That makes the band 0.57 eV wide at half its height in the cold, and 0.64 eV at 300 K. The two states' parabolas cross 0.37 eV up, which is the classical barrier to capture without light. Any error in HSE06's gap passes into these energies. This capture is at the level (+4/+3), 0.92 eV above the valence-band top and 2.33 eV below the conduction-band bottom. That isn't among the levels above, since the state at a charge of +3 misses being stable by 0.06 eV where it comes nearest. In that state, with one unpaired electron and 79% of the atoms' spin on one Ge, two N and one Zn, it has 4 N at 1.88 to 2.12 Å and 1 Zn at 2.25 Å, and one Zn atom has moved 0.9 Å away from it. Stiff modes rule the phonons' mean energy, so the Huang–Rhys factor is a lower bound. In our tests in GaN, this method's emission peaks were 0.15 to 0.9 eV too low.", "The size correction reaches 3.8 eV, so the energy at a charge of +4 and +3 is less sure. The level (0/−1) lies inside r²SCAN's own conduction band, and would leave the gap if it moved with that edge to HSE06's. The level (0/−1) lies so near the conduction-band bottom that the charge −1 may not be stable. The charge +1 is stable by only 0.03 eV, which is within this method's error, so it may not be stable at all. Each charge's spin was chosen in PBEsol, at a k-point that splits degenerate levels, so a higher one may be the true one. Only a few of its possible places were calculated, so a lower one may have been missed. Only the nearest neighbours are listed, so longer bonds may be left out. HSE06 often makes so wide a gap too narrow, by a few tenths of an eV or, in the widest, by over 2 eV, so levels may lie further from one edge or both than is given, and one just inside the true gap may be missed. The edges' error also passes into the formation energies of charged states, and of those with a shallow or localised carrier."]}, "run_times": {"this_property": ["Our DFT code, r²SCAN single point (16 atoms, 54 k-points): 8 s on 4 vCPUs (AMD EPYC).", "Our DFT code, HSE06 single point (16 atoms, 54 k-points): 57 s on 16 vCPUs (Intel Xeon).", "Our DFT code, r²SCAN single point with band energies (16 atoms, 108 k-points, bands at 4 k-points): 30 s on 4 vCPUs (Intel Xeon).", "Our DFT code, r²SCAN DFPT Γ-point phonons, permittivity and Born charges with their ground state (16 atoms, 96 k-points, 800-point k-mesh for the field's response in a reduced basis): 14 min on 16 vCPUs (AMD EPYC).", "pydefect, finite-size charge corrections, 29 runs: 2 to 3 s each on 4 vCPUs (AMD EPYC), summing to 61 s.", "Its runs, timed or not, include those on the perfect crystal, and any on an element, but not those behind its hull of competing phases."]}}